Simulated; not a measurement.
{"formula": "Zn3(AsO4)2·4H2O", "space_group": "P-1", "property": "Seebeck coefficient against doping and temperature", "of": {"carriers": "holes"}, "method": {"name": "Boltzmann equation at a constant relaxation time, on r²SCAN's bands with spin–orbit coupling", "program": "The DFT code and BoltzTraP2 26.3.1", "known_error": "In our only tests with gaps over 1 eV in r²SCAN, on three oxides and TiCoSb, whose gaps reach 2.2 eV, it fell short of all 14 measured coefficients, typically by a third."}, "notes": ["BoltzTraP2 interpolated the bands from 315 k-points that symmetry leaves distinct, and misses further points near the edges by about 1 meV.", "Each mass is that of one parabolic band with as many holes and the same conductivity or Seebeck coefficient.", "The values without an axis are for grains of all orientations side by side. In so low a symmetry the axes are the conductivity's principal ones, which are found anew at each doping and temperature.", "While one sign of carrier conducts, the coefficient depends on how the relaxation time changes with energy, and not on its length. The second set of values has scattering in proportion to the density of states, which in doped crystals missed measurements by more, nearly always falling short, and sometimes had the wrong sign.", "Doping only moves the Fermi level in the static crystal's bands, which is crude at 10²¹ per cm³. Phonon drag and polarons are left out, and whether the crystal can be so doped or so heated isn't calculated.", "The remaining notes are on the crystal's structure and ground state.", "The gap in r²SCAN is typically 20 to 30% too narrow, by our tests."], "caution": "Some of these results are doubtful; see the notes after them.", "structure": {"cell": {"a": 5.412, "b": 5.945, "c": 7.604, "alpha": 92.82, "beta": 94.98, "gamma": 90.96}, "sites": [["Zn", "1a", 0, 0, 0], ["Zn", "2i", 0.3133, 0.2407, 0.3979], ["H", "2i", 0.2462, 0.3949, 0.0312], ["H", "2i", 0.2481, 0.7692, 0.7734], ["H", "2i", 0.264, 0.3005, 0.8342], ["H", "2i", 0.3972, 0.7716, 0.9605], ["As", "2i", 0.164, 0.7391, 0.3696], ["O", "2i", 0.1395, 0.3052, 0.6065], ["O", "2i", 0.1894, 0.9732, 0.2486], ["O", "2i", 0.2291, 0.7617, 0.901], ["O", "2i", 0.2778, 0.5147, 0.2622], ["O", "2i", 0.2747, 0.2587, 0.9583], ["O", "2i", 0.33, 0.8031, 0.5645]], "relaxed_in": "r²SCAN", "starting_structure": "a calculated one from the Materials Project"}, "values": {"net_doping_per_cm3": [1e+18, 1e+19, 1e+20, 1e+21], "seebeck_coefficient_microvolt_per_K": {"300 K": [767, 569, 371, 175], "600 K": [820, 621, 423, 224], "900 K": [854, 656, 458, 260]}, "seebeck_coefficient_with_scattering_by_density_of_states_microvolt_per_K": {"300 K": [724, 526, 330, 150], "600 K": [806, 607, 409, 214], "900 K": [845, 647, 449, 252]}, "seebeck_coefficient_by_axis_microvolt_per_K": {"best conducting": {"300 K": [757, 559, 360, 161], "600 K": [798, 600, 401, 200], "900 K": [826, 628, 430, 230]}, "second": {"300 K": [791, 593, 396, 205], "600 K": [851, 653, 455, 256], "900 K": [877, 679, 480, 281]}, "third": {"300 K": [807, 608, 411, 223], "600 K": [875, 676, 478, 280], "900 K": [914, 716, 518, 320]}}, "conductivity_over_relaxation_time_1e18_per_ohm_m_s": {"300 K": [0.0046, 0.046, 0.45, 4.0], "600 K": [0.003, 0.03, 0.29, 2.7], "900 K": [0.0022, 0.022, 0.22, 2.1]}, "conductivity_over_relaxation_time_by_axis_1e18_per_ohm_m_s": {"best conducting": {"300 K": [0.01, 0.1, 1.0, 8.8], "600 K": [0.0058, 0.058, 0.58, 5.2], "900 K": [0.0039, 0.039, 0.39, 3.6]}, "second": {"300 K": [0.0022, 0.022, 0.21, 2.0], "600 K": [0.0018, 0.018, 0.18, 1.7], "900 K": [0.0015, 0.015, 0.15, 1.5]}, "third": {"300 K": [0.0013, 0.013, 0.13, 1.3], "600 K": [0.0013, 0.013, 0.12, 1.2], "900 K": [0.0012, 0.012, 0.12, 1.2]}}, "fermi_level_below_the_valence_band_top_eV": {"300 K": [-0.18, -0.12, -0.06, 0.01], "600 K": [-0.41, -0.29, -0.17, -0.04], "900 K": [-0.65, -0.47, -0.29, -0.11]}, "conductivity_mass_in_electron_masses": {"300 K": [6.2, 6.2, 6.3, 7.0], "600 K": [9.5, 9.5, 9.6, 10], "900 K": [13, 13, 13, 13]}, "seebeck_mass_in_electron_masses": {"300 K": [8.3, 8.3, 8.3, 7.7], "600 K": [6.3, 6.3, 6.2, 5.9], "900 K": [5.5, 5.5, 5.4, 5.3]}, "highest_power_factor_over_relaxation_time_1e10_W_per_m_K2_s": {"300 K": 12, "600 K": 14, "900 K": 14}, "doping_at_that_power_factor_per_cm3": {"300 K": 9e+20, "600 K": 1e+21, "900 K": 1e+21}, "seebeck_coefficient_at_that_power_factor_microvolt_per_K": {"300 K": 188, "600 K": 224, "900 K": 260}, "gap_of_these_bands_eV": 3.82}, "ground_state": {"method": "r²SCAN", "program": "dft", "energy_above_hull_meV_per_atom": 0, "magnetic_order": "none"}, "notes_on_the_results": {"notes": ["The holes are so heavy that they may hop rather than move in bands, which the calculation assumes.", "The bands have a gap of 3.82 eV, against a gap of 3.82 eV without spin–orbit coupling.", "Within 0.3 eV of their top, the valence bands have maxima at a point near k = (0.26, 0.17, −0.04) (2 valleys), at the zone-boundary point k = (0.5, 0, 0) (one valley, 0.18 eV lower) and at a point near k = (−0.33, 0.1, 0.1) (2 valleys, 0.28 eV lower). Here k is in the reciprocal axes of the conventional cell. Valleys with a barrier of under 15 meV between them count as one.", "The highest power factor is sought among the dopings of 10¹⁷ to 10²¹ per cm³ that give the coefficient the carriers' own sign, and leave the Fermi level within 0.5 eV of the gap. At 600 and 900 K it is still rising at one of those limits."]}, "run_times": {"this_property": ["r²SCAN+SOC single point with band energies, 3 runs (25 atoms, 40 k-points): from 49 s (bands at 71 k-points) to 2.2 min (bands at 198 k-points) on 16 vCPUs (Intel Xeon), summing to 3.9 min.", "BoltzTraP2, band interpolation and Boltzmann transport (25 atoms, 13 bands, 315 irreducible k-points): 9 s on 4 vCPUs (AMD EPYC).", "BoltzTraP2, band interpolation and search for valleys (25 atoms, 13 bands, 315 irreducible k-points): 5 s on 4 vCPUs (AMD EPYC).", "Together these used 64 vCPU-minutes."]}}